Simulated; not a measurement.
{"material": "CuAu(101) on LiYF₄(112) (scheelite structure)", "family": "metal films on oxides and halides", "design": {"metal": "CuAu(101)", "substrate": "LiYF4(112)"}, "interface": "CuAu(101) on LiYF₄(112) (scheelite structure)", "metal_structure": "L1₀", "model": "A clean film on a clean face, at 0 K. It is strained to a common cell with at least six of its atoms to a layer, and never to a smaller one or a multiple of that, even where the two lattices match, so it usually meets the face at many different sites. The work of adhesion is the work to part them, or twice the metal's surface energy if that is less. The contact angle follows from it by the Young–Dupré equation.", "method": "r²SCAN+rVV10 with PAW at 450 eV, in the DFT code. The learned potential PET-MAD searched for the face's reconstruction and the film's placing, and DFT relaxed the lowest that it found, with the ceramic's lower half held and the film's outer layers rigid. There is no dipole correction. Each material's crystal and surface energy, and an insulator's band edges, were calculated once beforehand, and aren't among this design's timed runs.", "check_against_measurements": {"summary": "The work of adhesion was compared with published wetting, mostly read at second hand (Harding 1970, Ogino 1973, Li 1992, Gladkikh 2015, and others). Nearly all is of liquid drops, whose works were divided by 0.78, the median ratio of the liquids' measured tensions to the calculated surface energies. On 46 pairs, changes were 0.73 J/m² off, against 0.84 for predicting none, but changes of substrate alone were no better than predicting none, and Fe, Co and Ni on silica came out about 1 J/m² too low. So the least change is supported only for a change of metal. A single contact angle, fitted to all pairs, does better, at 0.60. Pairs that reacted in the laboratory were left out, though some are allowed here, such as Ti on MgO. The angle was not scored, and the height and the barrier are unchecked. Three pairs that were found later, on Y₂O₃ and BaTiO₃, were missed by 0.4 to 0.6 J/m², and leave those figures nearly as they are. Only 16 of the listed crystals were compared, so the rest are unchecked, as are films of Sb, Bi and compounds.", "properties": {"work of adhesion": {"bar": "missed, with an error in a change of 0.73 J/m² where at most 0.45 was allowed, and 73% of signs right where 80% were needed", "least_change_taken_as_resolved": "0.8 J/m²"}}, "failed": {"a work of adhesion's change between two substrates": "an error in a change of 0.68 J/m², against a bar of 0.45 and 0.60 for predicting no change"}}, "warnings": ["The film is perfectly ordered, and none of its elements is let gather at a face. Its contact angle is only formal."], "work_of_adhesion_J_per_m2": 0.44, "work_to_part_J_per_m2": 0.44, "work_to_part_before_sides_relax_J_per_m2": 0.54, "work_to_part_by_PET_MAD_J_per_m2": 0.23, "given_back_as_sides_relax_J_per_m2": {"film": 0.03, "ceramic": 0.07}, "contact_angle_degrees": 133, "metal_surface_energy_J_per_m2": 1.41, "ceramic_surface_energy_mean_of_both_faces_J_per_m2": 0.75, "first_layer_above_highest_ceramic_atom_angstrom": 2.16, "first_layer_to_nearest_ceramic_atom": {"Au–F": {"least_angstrom": 2.69, "mean_angstrom": 3.03, "film_atoms": 7, "film_atoms_near_the_least": 3, "near_means_within_angstrom": 0.35}, "Au–Li": {"least_angstrom": 3.45, "mean_angstrom": 3.97, "film_atoms": 7, "film_atoms_near_the_least": 5, "near_means_within_angstrom": 0.35}, "Au–Y": {"least_angstrom": 3.33, "mean_angstrom": 3.93, "film_atoms": 7, "film_atoms_near_the_least": 2, "near_means_within_angstrom": 0.35}, "Cu–F": {"least_angstrom": 2.21, "mean_angstrom": 2.8, "film_atoms": 7, "film_atoms_near_the_least": 3, "near_means_within_angstrom": 0.35}, "Cu–Li": {"least_angstrom": 3.37, "mean_angstrom": 3.88, "film_atoms": 7, "film_atoms_near_the_least": 4, "near_means_within_angstrom": 0.35}, "Cu–Y": {"least_angstrom": 3.55, "mean_angstrom": 3.87, "film_atoms": 7, "film_atoms_near_the_least": 4, "near_means_within_angstrom": 0.35}}, "in_the_top_angstrom_of_a_cell_of_the_bare_face": "4 F", "area_angstrom2": 93.8, "film_principal_strains": [0.056, -0.0164], "angle_as_laid_between_film_shortest_in_plane_bond_and_face_shortest_repeat_degrees": 34.0, "k_mesh": [3, 3, 1], "electron_barrier_with_HSE06_edges_eV": 4.36, "ceramic_HSE06_gap_on_its_mesh_eV": 10.41, "barrier_range_over_the_middle_atoms_eV": 0.53, "barrier_definition": "The bulk's HSE06 conduction edge, lined up on the electrostatic potential at the slab's middle atoms, less the slab's r²SCAN+rVV10 Fermi level. The range is the span of those atoms' line-ups. That span is between single sites of a thin, relaxed slab, and isn't the mean's error. In 173 test designs the innermost atoms alone moved the mean by at most about 0.25 eV.", "bulk_HSE06_and_r2SCAN_edges_seconds_on_16_CPUs": 134, "crystals": ["LiYF₄ is indexed in I41/a, with a = 5.135 Å, c = 10.692 Å, as DFT relaxed it. It started from the Crystallography Open Database's entry 2001129, which PET-MAD relaxed first.", "CuAu is indexed in P4/mmm, with a = 2.845 Å, c = 3.533 Å, as DFT relaxed it. It started from the Crystallography Open Database's entry 9004223, which PET-MAD relaxed first."], "structure_relaxed_by_PET_MAD": {"cell_angstrom": [[-7.261, 6.462, 0.0], [-7.261, -6.462, 0.0], [0.0, 0.0, 28.156]], "elements": ["F", "F", "F", "F", "F", "F", "F", "F", "Li", "Li", "Li", "Li", "Y", "Y", "Y", "Y", "F", "F", "F", "F", "F", "F", "F", "F", "F", "F", "F", "F", "F", "F", "F", "F", "Li", "Li", "Li", "Li", "Y", "Y", "Y", "Y", "F", "F", "F", "F", "F", "F", "F", "F", "F", "F", "F", "F", "F", "F", "F", "F", "Li", "Li", "Li", "Li", "Y", "Y", "Y", "Y", "F", "F", "F", "F", "F", "F", "F", "F", "Cu", "Cu", "Cu", "Cu", "Cu", "Cu", "Cu", "Au", "Au", "Au", "Au", "Au", "Au", "Au", "Cu", "Cu", "Cu", "Cu", "Cu", "Cu", "Cu", "Au", "Au", "Au", "Au", "Au", "Au", "Au", "Cu", "Cu", "Cu", "Cu", "Cu", "Cu", "Cu", "Au", "Au", "Au", "Au", "Au", "Au", "Au", "Cu", "Cu", "Cu", "Cu", "Cu", "Cu", "Cu", "Au", "Au", "Au", "Au", "Au", "Au", "Au"], "positions_angstrom": [[-1.198, 0.809, 5.5], [-8.459, 0.809, 5.5], [-5.635, 1.029, 5.938], [-12.896, 1.029, 5.938], [-10.982, -1.295, 5.834], [-3.721, -1.295, 5.834], [-7.106, 4.51, 6.214], [-7.106, -1.952, 6.214], [-12.624, -0.77, 6.499], [-5.363, -0.77, 6.499], [-3.734, 2.269, 6.659], [-10.995, 2.269, 6.659], [-9.093, -0.933, 6.69], [-1.832, -0.933, 6.69], [-7.234, -4.217, 6.705], [-7.234, 2.245, 6.705], [-9.295, -3.234, 6.669], [-9.295, 3.228, 6.669], [-5.236, 2.961, 7.533], [-5.236, -3.502, 7.533], [-3.098, 0.779, 7.56], [-10.359, 0.779, 7.56], [-7.612, -6.054, 7.892], [-7.612, 0.409, 7.892], [-12.287, -1.01, 8.483], [-5.026, -1.01, 8.483], [-9.491, -1.293, 8.842], [-2.23, -1.293, 8.842], [-7.491, -3.393, 8.804], [-7.491, 3.07, 8.804], [-3.422, 2.619, 9.544], [-10.683, 2.619, 9.544], [-9.077, -2.888, 9.684], [-9.077, 3.574, 9.684], [-7.261, -6.119, 9.683], [-7.261, 0.343, 9.683], [-5.446, 3.574, 9.684], [-5.446, -2.888, 9.684], [-3.631, 0.343, 9.683], [-10.892, 0.343, 9.683], [-5.655, 1.3, 9.864], [-12.916, 1.305, 9.831], [-1.608, 0.811, 10.613], [-8.858, 0.802, 10.611], [-6.857, 5.189, 10.534], [-6.852, -1.261, 10.56], [-11.304, -1.552, 10.889], [-4.08, -1.489, 10.926], [-8.721, -3.016, 11.538], [-8.693, 3.407, 11.51], [-5.963, 3.125, 11.851], [-5.922, -3.319, 11.813], [-3.855, 1.075, 11.931], [-11.133, 0.906, 11.875], [-7.045, 0.605, 12.725], [-7.05, -5.858, 12.664], [-5.468, 1.572, 12.671], [-12.646, 1.61, 12.715], [-10.924, -1.744, 12.792], [-3.685, -1.786, 12.807], [-9.093, -4.872, 12.742], [-9.155, 1.567, 12.705], [-7.231, -1.671, 12.693], [-7.257, 4.807, 12.66], [-9.252, -0.699, 13.096], [-2.023, -0.703, 13.023], [-12.581, -1.292, 13.497], [-5.32, -1.438, 13.742], [-3.168, 3.084, 13.717], [-10.714, 2.917, 13.368], [-7.631, -3.527, 13.802], [-7.915, 3.037, 13.918], [-12.477, 4.63, 15.943], [-8.354, 2.688, 16.052], [-18.734, 0.858, 16.118], [-13.57, 1.73, 16.151], [-9.387, 0.001, 16.063], [-14.552, -0.951, 16.166], [-17.65, 3.524, 15.932], [-15.07, 4.163, 16.166], [-10.966, 2.204, 16.027], [-14.048, 6.885, 16.028], [-16.126, 1.223, 16.061], [-11.944, -0.56, 16.071], [-17.124, -1.487, 16.1], [-12.967, -3.327, 16.108], [-14.374, 5.439, 18.277], [-10.216, 3.512, 18.234], [-20.576, 1.68, 18.257], [-15.392, 2.596, 18.245], [-11.253, 0.788, 18.224], [-16.437, -0.161, 18.279], [-12.3, -1.987, 18.258], [-12.811, 3.14, 18.211], [-8.652, 1.24, 18.272], [-11.766, 5.834, 18.257], [-13.829, 0.317, 18.324], [-16.981, 4.909, 18.22], [-14.882, -2.479, 18.268], [-17.971, 2.173, 18.26], [-12.009, 4.365, 20.44], [-7.86, 2.519, 20.44], [-18.233, 0.673, 20.44], [-13.046, 1.596, 20.44], [-16.158, 6.212, 20.44], [-14.084, -1.174, 20.44], [-17.196, 3.442, 20.44], [-14.602, 3.904, 20.44], [-10.453, 2.057, 20.44], [-13.565, 6.673, 20.44], [-15.64, 1.134, 20.44], [-11.49, -0.712, 20.44], [-16.677, -1.635, 20.44], [-19.789, 2.981, 20.44], [-13.642, 5.092, 22.656], [-9.492, 3.246, 22.656], [-19.866, 1.399, 22.656], [-14.679, 2.322, 22.656], [-10.53, 0.476, 22.656], [-15.716, -0.447, 22.656], [-18.828, 4.169, 22.656], [-12.086, 2.784, 22.656], [-15.198, 7.4, 22.656], [-11.048, 5.553, 22.656], [-13.123, 0.014, 22.656], [-16.235, 4.63, 22.656], [-14.16, -2.755, 22.656], [-17.272, 1.861, 22.656]]}, "structure_relaxed_by_DFT": {"cell_angstrom": [[-7.261, 6.462, 0.0], [-7.261, -6.462, 0.0], [0.0, 0.0, 28.156]], "elements": ["F", "F", "F", "F", "F", "F", "F", "F", "Li", "Li", "Li", "Li", "Y", "Y", "Y", "Y", "F", "F", "F", "F", "F", "F", "F", "F", "F", "F", "F", "F", "F", "F", "F", "F", "Li", "Li", "Li", "Li", "Y", "Y", "Y", "Y", "F", "F", "F", "F", "F", "F", "F", "F", "F", "F", "F", "F", "F", "F", "F", "F", "Li", "Li", "Li", "Li", "Y", "Y", "Y", "Y", "F", "F", "F", "F", "F", "F", "F", "F", "Cu", "Cu", "Cu", "Cu", "Cu", "Cu", "Cu", "Au", "Au", "Au", "Au", "Au", "Au", "Au", "Cu", "Cu", "Cu", "Cu", "Cu", "Cu", "Cu", "Au", "Au", "Au", "Au", "Au", "Au", "Au", "Cu", "Cu", "Cu", "Cu", "Cu", "Cu", "Cu", "Au", "Au", "Au", "Au", "Au", "Au", "Au", "Cu", "Cu", "Cu", "Cu", "Cu", "Cu", "Cu", "Au", "Au", "Au", "Au", "Au", "Au", "Au"], "positions_angstrom": [[-1.198, 0.809, 5.5], [-8.459, 0.809, 5.5], [-5.635, 1.029, 5.938], [-12.896, 1.029, 5.938], [-10.982, -1.295, 5.834], [-3.721, -1.295, 5.834], [-7.106, 4.51, 6.214], [-7.106, -1.952, 6.214], [-12.624, -0.77, 6.499], [-5.363, -0.77, 6.499], [-3.734, 2.269, 6.659], [-10.995, 2.269, 6.659], [-9.093, -0.933, 6.69], [-1.832, -0.933, 6.69], [-7.234, -4.217, 6.705], [-7.234, 2.245, 6.705], [-9.295, -3.234, 6.669], [-9.295, 3.228, 6.669], [-5.236, 2.961, 7.533], [-5.236, -3.502, 7.533], [-3.098, 0.779, 7.56], [-10.359, 0.779, 7.56], [-7.612, -6.054, 7.892], [-7.612, 0.409, 7.892], [-12.287, -1.01, 8.483], [-5.026, -1.01, 8.483], [-9.491, -1.293, 8.842], [-2.23, -1.293, 8.842], [-7.491, -3.393, 8.804], [-7.491, 3.07, 8.804], [-3.422, 2.619, 9.544], [-10.683, 2.619, 9.544], [-9.077, -2.888, 9.684], [-9.077, 3.574, 9.684], [-7.261, -6.119, 9.683], [-7.261, 0.343, 9.683], [-5.446, 3.574, 9.684], [-5.446, -2.888, 9.684], [-3.631, 0.343, 9.683], [-10.892, 0.343, 9.683], [-5.653, 1.302, 9.816], [-12.914, 1.306, 9.793], [-1.613, 0.826, 10.581], [-8.867, 0.805, 10.578], [-6.856, 5.187, 10.511], [-6.854, -1.262, 10.535], [-11.293, -1.554, 10.861], [-4.074, -1.492, 10.899], [-8.716, -3.014, 11.512], [-8.668, 3.399, 11.469], [-5.958, 3.118, 11.827], [-5.926, -3.322, 11.785], [-3.863, 1.069, 11.903], [-11.141, 0.901, 11.85], [-7.059, 0.627, 12.666], [-7.056, -5.848, 12.625], [-5.457, 1.584, 12.709], [-12.648, 1.625, 12.724], [-10.913, -1.728, 12.78], [-3.681, -1.758, 12.792], [-9.092, -4.865, 12.742], [-9.161, 1.584, 12.686], [-7.236, -1.656, 12.68], [-7.256, 4.813, 12.651], [-9.253, -0.682, 13.055], [-2.023, -0.699, 12.944], [-12.576, -1.254, 13.408], [-5.317, -1.374, 13.646], [-3.186, 3.091, 13.648], [-10.725, 2.935, 13.286], [-7.611, -3.519, 13.757], [-7.932, 3.051, 13.876], [-12.514, 4.679, 15.904], [-8.396, 2.726, 16.017], [-18.793, 0.886, 16.054], [-13.621, 1.759, 16.076], [-9.437, 0.006, 16.03], [-14.607, -0.916, 16.119], [-17.686, 3.565, 15.9], [-15.096, 4.182, 16.138], [-10.995, 2.228, 16.015], [-14.103, 6.91, 16.021], [-16.18, 1.247, 16.046], [-11.991, -0.52, 16.043], [-17.164, -1.449, 16.065], [-13.005, -3.299, 16.097], [-14.414, 5.468, 18.244], [-10.244, 3.541, 18.196], [-20.596, 1.686, 18.219], [-15.416, 2.611, 18.202], [-11.272, 0.804, 18.198], [-16.463, -0.145, 18.248], [-12.335, -1.956, 18.222], [-12.839, 3.156, 18.142], [-8.676, 1.262, 18.212], [-11.788, 5.849, 18.198], [-13.845, 0.336, 18.254], [-17.014, 4.919, 18.164], [-14.905, -2.462, 18.209], [-17.995, 2.183, 18.197], [-11.973, 4.353, 20.364], [-7.824, 2.507, 20.364], [-18.197, 0.66, 20.364], [-13.01, 1.584, 20.364], [-16.122, 6.199, 20.364], [-14.048, -1.186, 20.364], [-17.16, 3.43, 20.364], [-14.566, 3.891, 20.364], [-10.417, 2.045, 20.364], [-13.529, 6.661, 20.364], [-15.604, 1.122, 20.364], [-11.454, -0.724, 20.364], [-16.641, -1.648, 20.364], [-19.753, 2.968, 20.364], [-13.606, 5.08, 22.58], [-9.456, 3.233, 22.58], [-19.83, 1.387, 22.58], [-14.643, 2.31, 22.58], [-10.494, 0.464, 22.58], [-15.68, -0.46, 22.58], [-18.792, 4.156, 22.58], [-12.05, 2.772, 22.58], [-15.162, 7.387, 22.58], [-11.012, 5.541, 22.58], [-13.087, 0.002, 22.58], [-16.199, 4.618, 22.58], [-14.124, -2.768, 22.58], [-17.236, 1.848, 22.58]]}, "run_times": ["search of a film's placings with PET-MAD (128 atoms): 78 s on 16 vCPUs (Intel Xeon).", "r²SCAN+rVV10 relaxation of a slab, 5 runs (56 to 128 atoms): 45 to 450 s each on 16 vCPUs (AMD EPYC, Intel Xeon).", "r²SCAN+rVV10 levels of a slab (128 atoms): 124 s on 16 vCPUs (AMD EPYC)."]}